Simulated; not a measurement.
{"guest": "Pd", "face": "C54-TiSi₂(131)", "about": "Pd in place of Ti, from the face inwards. That bears on whether it gathers at the face of a growing film of TiSi2, or is buried in it. The face was cut from the crystal with a = 4.81, b = 8.27, c = 8.54 Å, with Si and Ti outermost.", "method": "Plane-wave PAW DFT in VASP 6.6.1, with its usual datasets at 450 eV. rev-vdW-DF2 made the structures, from the proposals of the learned potential PET-MAD. RPBE, BEEF-vdW and r²SCAN+rVV10 are single points on those, with all lengths scaled to each one's own lattice. The face is an ideal one, in a small cell with no other defect, and energies are electronic unless they say otherwise. The slab is Ti20Si40, 9.8 Å thick with its lowest 18 atoms held, in a cell of 0.74 nm² by 23.3 Å. Its k-mesh is 3×2 shifted for structures and 4×4 shifted for energies, which are extrapolated from a Gaussian smearing of 0.2 eV, and have a dipole correction. The slab's runs have no spin, and each state was tested for a magnet from one start in rev-vdW-DF2. Against rev-vdW-DF2's, lengths are +0.7% in RPBE, -0.1% in BEEF-vdW, -0.4% in r²SCAN+rVV10. The guest is counted from solid Pd, and the atom that it replaces from solid Ti, which needn't be in equilibrium with this compound.", "search": "One Ti atom was replaced in each of 4 of its planes. At each site, PET-MAD relaxed 32 starts up to 1.5 Å off the site, and DFT the lowest one or two that stayed within 2.4 Å of it and left the other atoms on theirs. Any structure in which whole planes of the film had slid was set aside, even if lower, since these values are for the unfaulted film. The guest may be lower between the atoms, on top of the face, or where a neighbour has filled the site, none of which is sought here, and nor is any barrier.", "known_errors": ["Our check against measurements, mostly quoted ones, had only lone atoms in pure metals, with no halogen and only two on a lattice site. It added the interstitials' zero-point energies. For the deepest H's energy against the enthalpy of solution in the bulk, in 14 cases (H), rev-vdW-DF2 was off by a mean 0.11 eV (24% of their mean size), and by 21% in the changes between them, which met our mark. The first figure is 42% in RPBE, 52% in BEEF-vdW and 23% in r²SCAN+rVV10. For the face's state against the deepest, beside the enthalpy of segregation, in 15 cases (C, S, Si and H), rev-vdW-DF2 was off by a mean 0.29 eV (23% of their mean size), and by 56% in the changes between them, which missed our mark. The first figure is 25% in RPBE, 25% in BEEF-vdW and 30% in r²SCAN+rVV10. Those on a lattice site were off by 0.70 eV (50%) and 0.75 eV (79%), against measurements that we had marked beforehand as weak.", "In random samples, the differences between a case's states and tops moved by a mean 0.01 eV (1% of their mean size) and at most 0.10 eV, in 174 cases, with two more k-points each way in rev-vdW-DF2. Lone atoms' formation energies then moved by a mean 0.01 eV (1% of their mean size) and at most 0.14 eV, in 171 cases. The Bader charges' grid wasn't tested.", "Our DFT code, a second code with its own datasets, differed on the energies between states and tops by a mean 0.02 eV (1% of their mean size) and at most 0.14 eV, in 122 cases, and in r²SCAN+rVV10 by a mean 0.02 eV (1% of their mean size) and at most 0.15 eV, in 122 cases. It didn't repeat the formation energies.", "On lattice sites, a larger slab moved those differences in rev-vdW-DF2 by a mean 0.11 eV (13% of their mean size) and at most 0.53 eV, in 18 cases, and the formation energies by a mean 0.09 eV (5% of their mean size) and at most 0.59 eV, in 20 cases.", "Between the atoms, a larger slab moved those differences in rev-vdW-DF2 by a mean 0.08 eV (4% of their mean size) and at most 0.37 eV, in 9 cases, and the formation energies by a mean 0.05 eV (4% of their mean size) and at most 0.20 eV, in 9 cases.", "With three times the starts, on the same potential, 1 of 119 states and 1 of 15 tops were new or over 0.05 eV lower."], "sites": [{"site_under_the_outermost_atoms_Å": 0.0, "the_guest_lies": "in the site", "formation_energy_eV": {"rev-vdW-DF2": -0.48, "RPBE": -0.52, "BEEF-vdW": -0.42, "r²SCAN+rVV10": -0.4, "range": "0.12 eV, 26% of their mean size", "signs": "agree"}, "energy_over_that_at_4.6_Å_eV": {"rev-vdW-DF2": -1.69, "RPBE": -1.64, "BEEF-vdW": -1.69, "r²SCAN+rVV10": -1.74, "range": "0.10 eV, 6% of their mean size", "signs": "agree"}, "in_rev-vdW-DF2": {"move_off_the_site_Å": 0.35, "height_over_the_clean_face's_outermost_atoms_Å": -0.38, "nearest_neighbours_Å": {"Si": [2.49, 2.52, 2.52, 2.53, 2.61, 2.84, 2.9], "Ti": [2.86]}, "bader_charge_e": -0.72, "largest_move_of_a_film_atom_Å": 0.14, "it_and_its_neighbours_Å": "Pd 0.00 0.00 -0.38; Si 1.47 -2.01 -0.49; Si 0.57 2.44 -0.64; Si 1.43 0.66 -2.35; Si -1.56 -1.97 -0.59; Si -1.51 0.69 -2.39; Si 2.81 0.09 0.04; Ti -0.05 -1.41 -2.87; Si -2.86 0.13 0.06"}}, {"site_under_the_outermost_atoms_Å": 0.6, "the_guest_lies": "in the site", "formation_energy_eV": {"rev-vdW-DF2": 0.45, "RPBE": 0.42, "BEEF-vdW": 0.51, "r²SCAN+rVV10": 0.6, "range": "0.18 eV, 36% of their mean size", "signs": "agree"}, "energy_over_that_at_4.6_Å_eV": {"rev-vdW-DF2": -0.75, "RPBE": -0.7, "BEEF-vdW": -0.76, "r²SCAN+rVV10": -0.74, "range": "0.06 eV, 8% of their mean size", "signs": "agree"}, "in_rev-vdW-DF2": {"move_off_the_site_Å": 0.19, "height_over_the_clean_face's_outermost_atoms_Å": -0.77, "nearest_neighbours_Å": {"Si": [2.51, 2.55, 2.55, 2.65, 2.66, 2.7, 2.75, 2.79], "Ti": [3.01]}, "bader_charge_e": -0.69, "largest_move_of_a_film_atom_Å": 0.14, "it_and_its_neighbours_Å": "Pd 0.00 0.00 -0.77; Si 0.63 -1.82 -2.39; Si -0.68 -2.34 -0.04; Si 1.43 1.98 -0.02; Si -1.49 2.05 0.03; Si 1.43 0.59 -2.93; Si -1.45 0.58 -2.98; Si 2.74 -0.10 -0.57; Si -2.79 -0.10 -0.58; Ti -0.02 2.62 -2.26"}}, {"site_under_the_outermost_atoms_Å": 2.8, "the_guest_lies": "in the site", "formation_energy_eV": {"rev-vdW-DF2": 1.42, "RPBE": 1.37, "BEEF-vdW": 1.55, "r²SCAN+rVV10": 1.63, "range": "0.26 eV, 17% of their mean size", "signs": "agree"}, "energy_over_that_at_4.6_Å_eV": {"rev-vdW-DF2": 0.22, "RPBE": 0.24, "BEEF-vdW": 0.27, "r²SCAN+rVV10": 0.28, "range": "0.06 eV, 24% of their mean size", "signs": "agree"}, "in_rev-vdW-DF2": {"move_off_the_site_Å": 0.19, "height_over_the_clean_face's_outermost_atoms_Å": -3.0, "nearest_neighbours_Å": {"Si": [2.52, 2.56, 2.59, 2.62, 2.69, 2.76, 2.8, 2.83]}, "bader_charge_e": -0.67, "largest_move_of_a_film_atom_Å": 0.38, "it_and_its_neighbours_Å": "Pd 0.00 0.00 -3.00; Si 0.63 -1.76 -4.68; Si -1.46 2.00 -2.35; Si 1.43 1.99 -2.17; Si -0.67 -2.38 -2.13; Si 1.40 0.66 -5.20; Si -1.46 0.64 -5.26; Si 2.79 -0.06 -2.86; Si -2.82 -0.09 -2.82"}}, {"site_under_the_outermost_atoms_Å": 4.6, "the_guest_lies": "in the site", "formation_energy_eV": {"rev-vdW-DF2": 1.21, "RPBE": 1.12, "BEEF-vdW": 1.27, "r²SCAN+rVV10": 1.34, "range": "0.22 eV, 18% of their mean size", "signs": "agree"}, "in_rev-vdW-DF2": {"move_off_the_site_Å": 0.02, "height_over_the_clean_face's_outermost_atoms_Å": -4.59, "nearest_neighbours_Å": {"Si": [2.56, 2.56, 2.57, 2.58, 2.82, 2.83, 2.85, 2.88, 2.95, 3.09]}, "bader_charge_e": -0.64, "largest_move_of_a_film_atom_Å": 0.26, "it_and_its_neighbours_Å": "Pd 0.00 0.00 -4.59; Si 1.45 -2.06 -5.07; Si -0.63 1.70 -2.77; Si -1.44 -2.03 -5.22; Si 0.66 2.40 -5.26; Si -2.82 0.05 -4.58; Si 2.82 0.04 -4.56; Si -1.43 -0.71 -2.23; Si 1.43 0.64 -7.00; Si -1.47 0.68 -7.05; Si 1.54 -0.70 -2.01"}}], "run_times": ["rev-vdW-DF2 single points on a crystal at several volumes in VASP, 3 runs (1 to 6 atoms): 374 to 784 s each on 16 vCPUs (AMD EPYC).", "RPBE single points on a crystal at several volumes in VASP, 3 runs (1 to 6 atoms): 25 to 281 s each on 16 vCPUs (AMD EPYC).", "BEEF-vdW single points on a crystal at several volumes in VASP, 3 runs (1 to 6 atoms): 225 to 917 s each on 16 vCPUs (AMD EPYC, Intel Xeon).", "r²SCAN+rVV10 single points on a crystal at several volumes in VASP, 3 runs (1 to 6 atoms): 84 to 1,004 s each on 16 vCPUs (AMD EPYC).", "a search with the learned potential PET-MAD, 5 runs (60 atoms): 38 to 58 s each on 16 vCPUs (AMD EPYC, Intel Xeon).", "rev-vdW-DF2 relaxation of a slab in VASP, with the learned potential PET-MAD choosing the steps, 6 runs (60 atoms): 596 to 1,246 s each on 16 vCPUs (AMD EPYC, Intel Xeon).", "rev-vdW-DF2 single point on a slab in VASP, with Bader's charges by critic2, 5 runs (60 atoms): 574 to 832 s each on 16 vCPUs (AMD EPYC, Intel Xeon).", "RPBE, BEEF-vdW and r²SCAN+rVV10 single points on a slab in VASP, 5 runs (60 atoms): 2,307 to 4,404 s each on 16 vCPUs (AMD EPYC, Intel Xeon).", "rev-vdW-DF2 test for spin in VASP, 5 runs (60 atoms): 1,057 to 1,679 s each on 16 vCPUs (AMD EPYC, Intel Xeon)."]}